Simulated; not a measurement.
{"formula": "C3H6N8Na2O4", "space_group": "P-1", "property": "spin–orbit splittings at the band edges", "method": {"name": "r²SCAN with spin–orbit coupling", "program": "dft", "known_error": "In our tests on 11 semiconductors with no atom heavier than tellurium, r²SCAN's split-off energies were typically 5% under the measured ones (in Carrier and Wei, arXiv:cond-mat/0403409), while its gaps are usually too narrow, and its spin splittings have had only one test against measurement (Sakano et al., arXiv:1205.3005)."}, "notes": ["The bands, and so the gap, were made self-consistent with spin–orbit coupling, with no atom moved.", "The crystal has an inversion, which with time reversal keeps every level twofold, so no band's spins are split.", "Coordinates of k are in the reciprocal axes of the conventional cell.", "The remaining notes are on the crystal's structure and ground state.", "The gap in r²SCAN+rVV10 is typically 20 to 30% too narrow, by our tests."], "structure": {"cell": {"a": 6.444, "b": 8.655, "c": 9.048, "alpha": 103.14, "beta": 91.44, "gamma": 105.41}, "sites": [["Na", "2i", 0.0792, 0.2111, 0.0638], ["Na", "2i", 0.4181, 0.2713, 0.375], ["C", "2i", 0.1864, 0.0654, 0.718], ["C", "2i", 0.2177, 0.956, 0.5754], ["C", "2i", 0.2462, 0.2445, 0.7365], ["O", "2i", 0.1085, 0.0063, 0.8226], ["O", "2i", 0.1433, 0.3868, 0.3019], ["O", "2i", 0.2607, 0.7776, 0.0335], ["O", "2i", 0.3838, 0.1242, 0.1242], ["N", "2i", 0.1894, 0.7939, 0.5629], ["N", "2i", 0.2243, 0.7341, 0.4209], ["N", "2i", 0.227, 0.3455, 0.869], ["N", "2i", 0.2698, -0.0041, 0.4435], ["N", "2i", 0.2721, 0.8546, 0.3494], ["N", "2i", 0.289, 0.4945, 0.8457], ["N", "2i", 0.3195, 0.331, 0.6335], ["N", "2i", 0.3443, 0.4869, 0.7039], ["H", "2i", 0.0128, 0.3399, 0.3483], ["H", "2i", 0.1739, 0.5069, 0.3379], ["H", "2i", 0.2663, 0.6659, 0.9757], ["H", "2i", 0.2699, 0.784, 0.1436], ["H", "2i", 0.3391, 0.0045, 0.0908], ["H", "2i", 0.5016, 0.1576, 0.0619]], "relaxed_in": "r²SCAN+rVV10", "starting_structure": "a measured one from the Crystallography Open Database"}, "values": {"r²SCAN_gap_without_the_coupling_eV": 3.31, "r²SCAN_gap_with_the_coupling_eV": 3.31, "valence_top_at": "near k = (0.25, 0.42, −0.5)", "conduction_bottom_at": "near k = (−0.47, 0.34, 0.04)", "valence_spin_splitting_meV": 0, "valence_spin_splitting_coefficient_α_eV_Å": 0, "conduction_spin_splitting_meV": 0, "conduction_spin_splitting_coefficient_α_eV_Å": 0}, "ground_state": {"method": "r²SCAN+rVV10", "program": "dft", "energy_above_hull_meV_per_atom": 222, "magnetic_order": "none"}, "notes_on_the_results": {"notes": ["Without the coupling, neither edge is a threefold level that lies clear of the other bands, so no split-off energy is given."]}, "run_times": {"this_property": ["r²SCAN single point, 2 runs (46 atoms): 8 s (24 k-points) and 19 s (80 k-points) on 16 vCPUs (AMD EPYC).", "r²SCAN single point with band energies, 2 runs (46 atoms, 24 k-points): 14 s (bands at 47 k-points) and 23 s (bands at 85 k-points) on 16 vCPUs (AMD EPYC).", "r²SCAN+SOC single point with band energies (46 atoms, 24 k-points, with a search for the band edges over many further k-points): 53 s on 16 vCPUs (AMD EPYC).", "Together these used 31 vCPU-minutes."]}}